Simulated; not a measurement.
{"formula": "Y4MgS7", "space_group": "Cm", "property": "relaxed structure and formation energy", "method": {"name": "r²SCAN", "program": "dft", "known_error": "On compounds other than oxides and halides in our tests, it missed measured formation enthalpies by 0.06 eV per atom and volumes by 1.6% on average. Its competing phases and elements may have used any of our builds. Put on one zero, their energies agreed within 0.13 meV per atom in nine of ten, but about one magnetic run in fifty ended in another state."}, "notes": ["The hull is built from a list of measured and predicted phases of these elements, in the same method. Most of those were relaxed by a learned potential and then loosely by DFT, which in a few left the potential's cell as it was.", "In our tests the cohesive energies of 22 transition metals missed by 0.4 eV per atom on average, and a compound carries its elements' errors in proportion.", "A label such as Y1 counts that element's sites, in the structure's order.", "The formation energy is relative to hcp Y (ferromagnetic in r²SCAN, unlike the real metal; the moments lower that metal by about 40 meV per Y atom), hcp Mg and orthorhombic S₈.", "Our list of phases has no other structure of this formula, so none was compared.", "The relaxed crystal is itself among the listed phases, one from the Materials Project.", "The gap in r²SCAN is typically 20 to 30% too narrow, by our tests."], "structure": {"cell": {"a": 12.589, "b": 3.804, "c": 11.485, "beta": 105.22}, "sites": [["Y", "2a", 0, 0, 0], ["Y", "2a", 0.1176, 0, 0.4375], ["Y", "2a", 0.307, 0, 0.2018], ["Y", "2a", 0.6929, 0, 0.7961], ["Mg", "2a", 0.89, 0, 0.5844], ["S", "2a", 0.0378, 0, 0.7831], ["S", "2a", 0.2718, 0, 0.6515], ["S", "2a", 0.3394, 0, 0.953], ["S", "2a", 0.5048, 0, 0.516], ["S", "2a", 0.6602, 0, 0.0577], ["S", "2a", 0.7479, 0, 0.366], ["S", "2a", 0.9636, 0, 0.2211]], "relaxed_in": "r²SCAN", "before_relaxation": {"source": "a calculated one from the Materials Project", "space_group": "Cm", "cell": {"a": 12.617, "b": 3.811, "c": 11.499, "beta": 104.89}, "sites": [["Y", "2a", 0, 0, 0], ["Y", "2a", 0.1138, 0, 0.4373], ["Y", "2a", 0.307, 0, 0.2036], ["Y", "2a", 0.6926, 0, 0.8009], ["Mg", "2a", 0.8858, 0, 0.5837], ["S", "2a", 0.0355, 0, 0.7813], ["S", "2a", 0.2673, 0, 0.6524], ["S", "2a", 0.3391, 0, 0.9546], ["S", "2a", 0.4949, 0, 0.5075], ["S", "2a", 0.66, 0, 0.0568], ["S", "2a", 0.7439, 0, 0.3648], ["S", "2a", 0.9625, 0, 0.2204]]}}, "values": {"formation_energy_eV_per_atom": -2.263, "energy_above_hull_meV_per_atom": 24, "cohesive_energy_eV_per_atom": 5.5, "band_gap_eV": 1.35, "gap_is_direct": false, "least_direct_gap_eV": 1.78, "density_g_per_cm3": 3.78, "volume_Å3_per_atom": 22.11, "magnetic_order": "none", "dimensions_of_bonding": 3, "is_polar": true, "nearest_neighbours_Å": {"Mg–S": 2.54, "Y–S": 2.66}, "neighbours": {"Y1 and Y2": "6 S at 2.66 to 2.77 Å [YS₆ octahedron, angles 83 to 97°]", "Y3": "7 S at 2.71 to 2.99 Å [1 more S at 3.81 Å]", "Y4": "8 S at 2.70 to 3.46 Å", "Mg": "6 S at 2.54 to 2.67 Å [MgS₆ octahedron, angles 86 to 94°]", "S1": "1 Mg at 2.54 Å and 3 Y (1 at 2.66 and 2 at 2.70 Å)", "S2": "2 Mg at 2.65 Å and 3 Y (1 at 2.70 and 2 at 2.87 Å)", "S3 and S5": "5 Y at 2.72 to 3.14 Å", "S4": "2 Mg at 2.63 Å and 3 Y (2 at 2.67 and 1 at 3.46 Å)", "S6": "1 Mg at 2.67 Å and 4 Y (2 at 2.77 and 2 at 2.91 Å)", "S7": "4 Y (1 at 2.70, 2 at 2.71 and 1 at 2.72 Å)"}, "shortest_distances_of_other_pairs_Å": {"Y–Mg": 3.69, "Y–Y": 3.8, "Mg–Mg": 3.8}, "lowest_mixture_of_other_formulas": [{"formula": "Y2S3", "space_group": "Ia-3", "share_of_atoms": 0.833, "formation_energy_eV_per_atom": -2.408, "structure_is_by_analogy": true}, {"formula": "MgS", "space_group": "Fm-3m", "share_of_atoms": 0.167, "formation_energy_eV_per_atom": -1.677, "structure_is_from": "the Materials Project"}], "energy_above_that_mixture_meV_per_atom": 24}, "notes_on_the_results": {"notes": ["DFT reaches this structure both by itself and after a learned potential has taken the relaxation's first steps. No distortion of lower symmetry was looked for, except any that an order of spins or orbitals brings, so the crystal may be unstable against one.", "Through its 6 to 8 S, each Y shares faces with 0 to 2 Y, edges with 5 to 8 Y and 0 to 3 Mg, and corners with 2 to 6 Y and 1 to 2 Mg. Through its 6 S, Mg shares edges with 6 Y and 2 Mg, and corners with 7 Y.", "The Y₂S₃ in the mixture lies 9 meV per atom below a measured form, which is in space group P2_1/m (COD 4030479).", "No moments survive from a start with parallel spins.", "The band gap is indirect, from Γ to the zone-boundary point k = (1, 0, 0). The least direct gap lies at a point near k = (0.85, 0, −0.08). Here k is in the reciprocal axes of the conventional cell."]}, "run_times": {"relaxation_and_ground_state": ["r²SCAN single point, 3 runs (12 atoms): from 18 s (36 k-points, spin-polarised) to 21 s (150 k-points) on 4 vCPUs (AMD EPYC), summing to 58 s.", "r²SCAN relaxation, 3 runs (12 atoms): from 13 s (25 k-points, 4 steps) to 25 s (36 k-points, 7 steps) on 4 vCPUs (AMD EPYC), summing to 60 s.", "r²SCAN single point with band energies (12 atoms, 36 k-points, bands at 99 k-points): 12 s on 16 vCPUs (AMD EPYC).", "r²SCAN single point with band energies, 2 runs (12 atoms, 36 k-points): 12 s (bands at 10 k-points) and 15 s (bands at 31 k-points) on 4 vCPUs (AMD EPYC).", "Together these used 13 vCPU-minutes."]}}